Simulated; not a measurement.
{"formula": "Y2H2IBr3", "space_group": "P3m1", "property": "refractive index and optical absorption", "method": {"name": "r²SCAN+rVV10 by independent particles, moved to HSE06's gap, without excitons, local fields, phonons or spin–orbit coupling", "program": "dft", "known_error": "In our tests on 54 crystals with direct gaps over 1.2 eV, it missed the refractive index measured below the gap by 3% on average, while Abbe numbers were about a quarter too high, and absorption near the edge was often only half the measured."}, "notes": ["Local fields would lower the index and the absorption most for light polarised perpendicular to its layers. In our tests on four layered semiconductors, that index less the one within the layers was 0.2 to 0.6 too high, so a large birefringence may be half the real one, and a small one many times too small or of the wrong sign. If p, d or f levels of I form a band edge, spin–orbit coupling mixes them, which can brighten a weak or forbidden transition, though not one that parity forbids.", "The onsets rest on HSE06's gap, which is too narrow in such halides, and leave out excitons, which lower a real edge and so take back part of that error. In our tests on five, that gap lay from 1.5 eV under the measured edge of absorption to 0.3 above it.", "The remaining notes are on the crystal's structure and ground state.", "The gap of a halide in r²SCAN+rVV10 is typically 25 to 35% too narrow, by our tests.", "With spin–orbit coupling a gap in r²SCAN+rVV10 is usually too narrow, so it needn't be nearer the real one than the gap without."], "caution": "Some of these results are doubtful; see the notes after them.", "structure": {"cell": {"a": 3.862, "c": 14.352}, "sites": [["Y", "1a", 0, 0, 0], ["Y", "1a", 0, 0, 0.4835], ["H", "1b", "1/3", "2/3", 0.4837], ["H", "1c", "2/3", "1/3", 0.9975], ["I", "1b", "1/3", "2/3", 0.8497], ["Br", "1b", "1/3", "2/3", 0.1314], ["Br", "1c", "2/3", "1/3", 0.3516], ["Br", "1c", "2/3", "1/3", 0.6158]], "relaxed_in": "r²SCAN+rVV10", "starting_structure": "a calculated one from the Open Quantum Materials Database"}, "values": {"refractive_index_at_long_wavelengths": 2.15, "electronic_permittivity": 4.61, "refractive_index_at_589_nm": 2.22, "refractive_index_at_589_nm_by_polarisation": {"across c": 2.25, "along c": 2.17}, "birefringence_at_long_wavelengths": 0.059, "birefringence_at_589_nm": 0.074, "abbe_number": 21, "onset_of_direct_absorption_at_1_per_μm_eV": 4.23, "onset_above_band_gap_eV": 0.16, "onset_of_direct_absorption_at_10_per_μm_eV": 4.38, "direct_absorption_at_589_nm_per_μm": 0, "efficiency_of_an_ideal_solar_cell_0.5_μm_thick_by_direct_absorption_percent": 0.0}, "ground_state": {"method": "r²SCAN+rVV10", "program": "dft", "energy_above_hull_meV_per_atom": 6, "magnetic_order": "none"}, "notes_on_the_results": {"notes": ["Every transition is moved up by 0.52 eV, which makes the least direct gap 4.11 eV, as in HSE06. The band gap in HSE06 is 4.07 eV, and without phonons nothing is absorbed between the two.", "The transition across r²SCAN+rVV10's least direct gap, at Γ, is weak: its Kane energy 2|p|²/m is 0.02 eV, as a mean over polarisations (0.04 across c and 0.00 along c). That is summed over the 2 transitions within about 0.03 eV of the lowest. The first transition at that point whose mean Kane energy is 1 eV or more lies 0.31 eV higher.", "The polarisations' onsets lie close together: their spread, from where one reaches 1 per μm to where all do, is 0.05 eV.", "Up to 11 eV, the mean ε₂, smoothed by 0.1 eV, has peaks of 7.8 at 6.3 eV and 8.0 at 7.0 eV.", "Spin–orbit coupling, which is left out, narrows the least direct gap by 0.35 eV, and may move the onsets by as much."]}, "run_times": {"this_property": ["HSE06 single point with band energies (8 atoms, 36 k-points, bands at 2 k-points): 13 s on 16 vCPUs (Intel Xeon).", "r²SCAN+rVV10 single point with independent-particle optics (8 atoms, 98 k-points, 76 bands, k·p interpolation between the k-points): 40 s on 4 vCPUs (Intel Xeon).", "r²SCAN+rVV10 single point with independent-particle optics (8 atoms, 98 k-points, 1 k-point for the optics, 29 empty bands): 22 s on 4 vCPUs (Intel Xeon).", "Together these used 7.6 vCPU-minutes."]}}